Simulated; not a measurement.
{"series": "O K edges: oxygen vacancies in amorphous In–Zn oxide (In:Zn = 5:1)", "what_changes": "the site", "about": "These values are gathered from the members' own records, and the series may have further members that aren't given here. A pair of members is compared in the methods that have both. The methods disagree on it if two put it in opposite orders, each by more than any stated margin, and it's otherwise too close to tell if one is within that margin. Signs are counted likewise. A percentage is null where the mean size is within the margin. Agreement between methods doesn't show that they're right.", "quantities": [{"quantity": "the edge of the most changed O within 4 Å at charge 0, in eV", "methods_and_checks": ["Plane-wave PAW DFT in VASP 6.6.1, with the potentials In_d, Ga_d_GW, Zn, O and H, at 450 eV, in a periodic amorphous cell of about 72 metal atoms, made self-consistent at the one k-point (¼, ¼, ¼). Each run begins with a rough one in PBEsol, which in a charged cell gives a BRMIX warning, as it starts from neutral atoms. Every run is a single point at a structure that r²SCAN relaxed in our DFT code, in a cell that a learned potential had quenched. A defect's structure is a minimum from a search about one site. It needn't be the lowest there, nor its charge the stable one. The cell has one defect for about 100 O, and a uniform background cancels any charge. Its O are matched to the perfect film's by the least movement, which also names any vacant site, and a distance from the defect is from the nearest of that site and its H. The O K edge is the absorption of X-rays by one O's 1s electron, in the dipole approximation, as the mean of three polarisations. The cell is made self-consistent, without spin, with a whole 1s electron or half of one taken from that O and from the cell, in the meta-GGA r²SCAN or LAK. With that density held, the empty levels are found at four special k-points. A line's energy is its level, plus the cost in total energy of the whole hole in the same functional, plus one constant for each method, which puts crystalline ZnO's highest peak at 537.6 eV, the median of seven published spectra, which span 1.1 eV. Lines are Gaussians, 1 eV wide at half height, and there are no vibrations or excitations of a second electron. Everything is for 528 to 548 eV. The edge is where the cross-section first reaches 0.25 Mb, the mean energy is weighted by it, and a peak is a maximum that stands out by 3% of the highest. An initial-state shift is the depth of r²SCAN's 1s level with no hole, less the mean in the perfect cell. For that, the levels of the half of the atoms that lie furthest from the defect are aligned with the perfect cell's. The O is the hydroxyl's, or at a vacancy the one within 4 Å whose level the vacancy changes most, up or down. It's compared with the O at the same site of the perfect film. A film's spectrum would be the mean over all its O. In, Ga and Zn count as bonded to O within 2.65, 2.35 and 2.5 Å, and to H within 2.45, 2.2 and 2.25, and H to O within 1.3. At three sites in r²SCAN with a whole hole, a 3×3×3 mesh in place of the four k-points changed the cross-section by 1% on average, and moved the edge and peaks by at most 0.1 eV, though a faint peak can come or go. No larger cell was tried, and no second code has repeated a spectrum. Six measured peaks of crystalline β-Ga₂O₃, In₂O₃ and Mg(OH)₂ were compared with our nearest ones. On the scale that we had fixed beforehand, from the highest peaks of ZnO and MgO, r²SCAN's with a whole hole were 1.0 eV off on average, or 30% of the peaks' spacing, which misses our bar of 15%. That matched different peaks of MgO, so after seeing the spectra we set the scale here on ZnO alone. On it the miss is 0.5 eV (15%) with a whole hole in either functional, which is no fresh test. Half a hole does as well on the oxides, but gives no separate first peak in the hydroxide. The heights weren't checked, and we found no measured spectrum of a film like these or of a defect."], "members": [{"note": "Its form relaxes to another structure in HSE06."}, {"member": "cell 1, site 137, O 85 (In3)", "note": "Its form is shallow in r²SCAN, and may ionise in a larger cell.", "r²SCAN, whole hole": 531.5, "r²SCAN, half a hole": 531.33}, {"member": "cell 1, site 140, O 121 (In3Zn)", "note": "Its form is shallow in r²SCAN, and may ionise in a larger cell.", "r²SCAN, whole hole": 531.34, "r²SCAN, half a hole": 531.1}, {"member": "cell 2, site 136, O 165 (In3Zn)", "note": "Its form is shallow in r²SCAN, and may ionise in a larger cell. Its form leaves a lasting rearrangement of the film. Its form relaxes to another structure in HSE06.", "r²SCAN, whole hole": 531.33, "r²SCAN, half a hole": 531.02}, {"note": "Its form is shallow in r²SCAN, and may ionise in a larger cell."}, {"member": "cell 2, site 88, O 82 (In3)", "r²SCAN, half a hole": 531.14, "LAK, whole hole": 531.14}, {"note": "Its form is shallow in r²SCAN, and may ionise in a larger cell.", "r²SCAN, half a hole": 530.98}, {"member": "cell 3, site 139, O 80 (In2Zn)", "note": "Its form is shallow in r²SCAN, and may ionise in a larger cell.", "r²SCAN, whole hole": 531.11, "r²SCAN, half a hole": 531.0, "LAK, whole hole": 531.07}, {"note": "Its form is shallow in r²SCAN, and may ionise in a larger cell."}, {"member": "cell 4, site 96, O 131 (In4)", "note": "Its form is shallow in r²SCAN, and may ionise in a larger cell.", "r²SCAN, whole hole": 531.34, "r²SCAN, half a hole": 531.07, "LAK, whole hole": 531.3}, {"note": "Its form is shallow in r²SCAN, and may ionise in a larger cell. Its form leaves a lasting rearrangement of the film.", "r²SCAN, whole hole": 531.56, "LAK, whole hole": 531.44}, {"note": "Its form is shallow in r²SCAN, and may ionise in a larger cell.", "r²SCAN, half a hole": 531.6, "LAK, whole hole": 531.75}, {"member": "cell 6, site 100, O 89 (In3Zn)", "note": "Its form is shallow in r²SCAN, and may ionise in a larger cell.", "r²SCAN, whole hole": 531.49, "r²SCAN, half a hole": 531.34}, {"member": "cell 6, site 133, O 73 (In3Zn)", "note": "Its form is shallow in r²SCAN, and may ionise in a larger cell.", "r²SCAN, whole hole": 531.33}, {"member": "cell 7, site 101, O 160 (In3)", "r²SCAN, half a hole": 530.85, "LAK, whole hole": 531.19}]}, {"quantity": "the mean energy of the most changed O within 4 Å at charge 0, in eV", "methods_and_checks": ["Plane-wave PAW DFT in VASP 6.6.1, with the potentials In_d, Ga_d_GW, Zn, O and H, at 450 eV, in a periodic amorphous cell of about 72 metal atoms, made self-consistent at the one k-point (¼, ¼, ¼). Each run begins with a rough one in PBEsol, which in a charged cell gives a BRMIX warning, as it starts from neutral atoms. Every run is a single point at a structure that r²SCAN relaxed in our DFT code, in a cell that a learned potential had quenched. A defect's structure is a minimum from a search about one site. It needn't be the lowest there, nor its charge the stable one. The cell has one defect for about 100 O, and a uniform background cancels any charge. Its O are matched to the perfect film's by the least movement, which also names any vacant site, and a distance from the defect is from the nearest of that site and its H. The O K edge is the absorption of X-rays by one O's 1s electron, in the dipole approximation, as the mean of three polarisations. The cell is made self-consistent, without spin, with a whole 1s electron or half of one taken from that O and from the cell, in the meta-GGA r²SCAN or LAK. With that density held, the empty levels are found at four special k-points. A line's energy is its level, plus the cost in total energy of the whole hole in the same functional, plus one constant for each method, which puts crystalline ZnO's highest peak at 537.6 eV, the median of seven published spectra, which span 1.1 eV. Lines are Gaussians, 1 eV wide at half height, and there are no vibrations or excitations of a second electron. Everything is for 528 to 548 eV. The edge is where the cross-section first reaches 0.25 Mb, the mean energy is weighted by it, and a peak is a maximum that stands out by 3% of the highest. An initial-state shift is the depth of r²SCAN's 1s level with no hole, less the mean in the perfect cell. For that, the levels of the half of the atoms that lie furthest from the defect are aligned with the perfect cell's. The O is the hydroxyl's, or at a vacancy the one within 4 Å whose level the vacancy changes most, up or down. It's compared with the O at the same site of the perfect film. A film's spectrum would be the mean over all its O. In, Ga and Zn count as bonded to O within 2.65, 2.35 and 2.5 Å, and to H within 2.45, 2.2 and 2.25, and H to O within 1.3. At three sites in r²SCAN with a whole hole, a 3×3×3 mesh in place of the four k-points changed the cross-section by 1% on average, and moved the edge and peaks by at most 0.1 eV, though a faint peak can come or go. No larger cell was tried, and no second code has repeated a spectrum. Six measured peaks of crystalline β-Ga₂O₃, In₂O₃ and Mg(OH)₂ were compared with our nearest ones. On the scale that we had fixed beforehand, from the highest peaks of ZnO and MgO, r²SCAN's with a whole hole were 1.0 eV off on average, or 30% of the peaks' spacing, which misses our bar of 15%. That matched different peaks of MgO, so after seeing the spectra we set the scale here on ZnO alone. On it the miss is 0.5 eV (15%) with a whole hole in either functional, which is no fresh test. Half a hole does as well on the oxides, but gives no separate first peak in the hydroxide. The heights weren't checked, and we found no measured spectrum of a film like these or of a defect."], "members": [{"note": "Its form relaxes to another structure in HSE06."}, {"member": "cell 1, site 137, O 85 (In3)", "note": "Its form is shallow in r²SCAN, and may ionise in a larger cell.", "r²SCAN, whole hole": 538.34, "r²SCAN, half a hole": 538.42}, {"member": "cell 1, site 140, O 121 (In3Zn)", "note": "Its form is shallow in r²SCAN, and may ionise in a larger cell.", "r²SCAN, whole hole": 538.53, "LAK, whole hole": 538.49}, {"member": "cell 2, site 136, O 165 (In3Zn)", "note": "Its form is shallow in r²SCAN, and may ionise in a larger cell. Its form leaves a lasting rearrangement of the film. Its form relaxes to another structure in HSE06.", "r²SCAN, whole hole": 538.26, "r²SCAN, half a hole": 538.28, "LAK, whole hole": 538.24}, {"note": "Its form is shallow in r²SCAN, and may ionise in a larger cell."}, {"member": "cell 2, site 88, O 82 (In3)", "r²SCAN, whole hole": 538.32, "r²SCAN, half a hole": 538.4}, {"note": "Its form is shallow in r²SCAN, and may ionise in a larger cell.", "r²SCAN, whole hole": 538.35, "r²SCAN, half a hole": 538.34}, {"member": "cell 3, site 139, O 80 (In2Zn)", "note": "Its form is shallow in r²SCAN, and may ionise in a larger cell.", "r²SCAN, whole hole": 538.37, "r²SCAN, half a hole": 538.36}, {"note": "Its form is shallow in r²SCAN, and may ionise in a larger cell.", "r²SCAN, whole hole": 537.95, "r²SCAN, half a hole": 537.96, "LAK, whole hole": 537.95}, {"member": "cell 4, site 96, O 131 (In4)", "note": "Its form is shallow in r²SCAN, and may ionise in a larger cell.", "r²SCAN, whole hole": 538.12, "r²SCAN, half a hole": 538.1, "LAK, whole hole": 538.12}, {"note": "Its form is shallow in r²SCAN, and may ionise in a larger cell. Its form leaves a lasting rearrangement of the film.", "r²SCAN, half a hole": 538.4, "LAK, whole hole": 538.24}, {"note": "Its form is shallow in r²SCAN, and may ionise in a larger cell.", "r²SCAN, whole hole": 538.66, "r²SCAN, half a hole": 538.76, "LAK, whole hole": 538.63}, {"member": "cell 6, site 100, O 89 (In3Zn)", "note": "Its form is shallow in r²SCAN, and may ionise in a larger cell.", "r²SCAN, whole hole": 538.12, "r²SCAN, half a hole": 538.11, "LAK, whole hole": 538.12}, {"member": "cell 6, site 133, O 73 (In3Zn)", "note": "Its form is shallow in r²SCAN, and may ionise in a larger cell.", "r²SCAN, whole hole": 537.78, "r²SCAN, half a hole": 537.75, "LAK, whole hole": 537.75}, {"r²SCAN, whole hole": 538.47, "r²SCAN, half a hole": 538.59}, {"member": "cell 7, site 101, O 160 (In3)", "r²SCAN, half a hole": 538.65}, {"r²SCAN, whole hole": 538.54, "LAK, whole hole": 538.53}]}, {"quantity": "the change from the perfect film in the edge of the most changed O within 4 Å at charge 0, in eV", "methods_and_checks": ["Plane-wave PAW DFT in VASP 6.6.1, with the potentials In_d, Ga_d_GW, Zn, O and H, at 450 eV, in a periodic amorphous cell of about 72 metal atoms, made self-consistent at the one k-point (¼, ¼, ¼). Each run begins with a rough one in PBEsol, which in a charged cell gives a BRMIX warning, as it starts from neutral atoms. Every run is a single point at a structure that r²SCAN relaxed in our DFT code, in a cell that a learned potential had quenched. A defect's structure is a minimum from a search about one site. It needn't be the lowest there, nor its charge the stable one. The cell has one defect for about 100 O, and a uniform background cancels any charge. Its O are matched to the perfect film's by the least movement, which also names any vacant site, and a distance from the defect is from the nearest of that site and its H. The O K edge is the absorption of X-rays by one O's 1s electron, in the dipole approximation, as the mean of three polarisations. The cell is made self-consistent, without spin, with a whole 1s electron or half of one taken from that O and from the cell, in the meta-GGA r²SCAN or LAK. With that density held, the empty levels are found at four special k-points. A line's energy is its level, plus the cost in total energy of the whole hole in the same functional, plus one constant for each method, which puts crystalline ZnO's highest peak at 537.6 eV, the median of seven published spectra, which span 1.1 eV. Lines are Gaussians, 1 eV wide at half height, and there are no vibrations or excitations of a second electron. Everything is for 528 to 548 eV. The edge is where the cross-section first reaches 0.25 Mb, the mean energy is weighted by it, and a peak is a maximum that stands out by 3% of the highest. An initial-state shift is the depth of r²SCAN's 1s level with no hole, less the mean in the perfect cell. For that, the levels of the half of the atoms that lie furthest from the defect are aligned with the perfect cell's. The O is the hydroxyl's, or at a vacancy the one within 4 Å whose level the vacancy changes most, up or down. It's compared with the O at the same site of the perfect film. A film's spectrum would be the mean over all its O. In, Ga and Zn count as bonded to O within 2.65, 2.35 and 2.5 Å, and to H within 2.45, 2.2 and 2.25, and H to O within 1.3. At three sites in r²SCAN with a whole hole, a 3×3×3 mesh in place of the four k-points changed the cross-section by 1% on average, and moved the edge and peaks by at most 0.1 eV, though a faint peak can come or go. No larger cell was tried, and no second code has repeated a spectrum. Six measured peaks of crystalline β-Ga₂O₃, In₂O₃ and Mg(OH)₂ were compared with our nearest ones. On the scale that we had fixed beforehand, from the highest peaks of ZnO and MgO, r²SCAN's with a whole hole were 1.0 eV off on average, or 30% of the peaks' spacing, which misses our bar of 15%. That matched different peaks of MgO, so after seeing the spectra we set the scale here on ZnO alone. On it the miss is 0.5 eV (15%) with a whole hole in either functional, which is no fresh test. Half a hole does as well on the oxides, but gives no separate first peak in the hydroxide. The heights weren't checked, and we found no measured spectrum of a film like these or of a defect."], "members": [{"note": "Its form relaxes to another structure in HSE06.", "r²SCAN, whole hole": -0.3, "r²SCAN, half a hole": -0.53}, {"member": "cell 1, site 137, O 85 (In3)", "note": "Its form is shallow in r²SCAN, and may ionise in a larger cell.", "r²SCAN, whole hole": -0.36, "r²SCAN, half a hole": -0.45, "LAK, whole hole": -0.32}, {"member": "cell 1, site 140, O 121 (In3Zn)", "note": "Its form is shallow in r²SCAN, and may ionise in a larger cell.", "r²SCAN, whole hole": -0.2}, {"member": "cell 2, site 136, O 165 (In3Zn)", "note": "Its form is shallow in r²SCAN, and may ionise in a larger cell. Its form leaves a lasting rearrangement of the film. Its form relaxes to another structure in HSE06.", "r²SCAN, whole hole": -0.03, "r²SCAN, half a hole": -0.12, "LAK, whole hole": -0.07}, {"note": "Its form is shallow in r²SCAN, and may ionise in a larger cell."}, {"member": "cell 2, site 88, O 82 (In3)", "r²SCAN, whole hole": -0.12, "r²SCAN, half a hole": -0.12, "LAK, whole hole": -0.12}, {"note": "Its form is shallow in r²SCAN, and may ionise in a larger cell.", "r²SCAN, whole hole": 0.06, "r²SCAN, half a hole": -0.07, "LAK, whole hole": 0.06}, {"member": "cell 3, site 139, O 80 (In2Zn)", "note": "Its form is shallow in r²SCAN, and may ionise in a larger cell.", "LAK, whole hole": -0.33}, {"r²SCAN, whole hole": -0.2, "r²SCAN, half a hole": -0.3}, {"note": "Its form is shallow in r²SCAN, and may ionise in a larger cell.", "r²SCAN, whole hole": -0.47, "LAK, whole hole": -0.52}, {"r²SCAN, half a hole": -0.36}, {"r²SCAN, half a hole": -0.39}, {"member": "cell 4, site 96, O 131 (In4)", "note": "Its form is shallow in r²SCAN, and may ionise in a larger cell.", "r²SCAN, whole hole": -0.25, "r²SCAN, half a hole": -0.4}, {"note": "Its form is shallow in r²SCAN, and may ionise in a larger cell. Its form leaves a lasting rearrangement of the film.", "r²SCAN, whole hole": -0.53, "r²SCAN, half a hole": -0.81, "LAK, whole hole": -0.63}, {"note": "Its form is shallow in r²SCAN, and may ionise in a larger cell.", "r²SCAN, whole hole": 0.0, "r²SCAN, half a hole": -0.1, "LAK, whole hole": 0.03}, {"r²SCAN, whole hole": -0.48, "LAK, whole hole": -0.55}, {"member": "cell 6, site 100, O 89 (In3Zn)", "note": "Its form is shallow in r²SCAN, and may ionise in a larger cell.", "r²SCAN, whole hole": -0.3, "LAK, whole hole": -0.31}, {"member": "cell 6, site 133, O 73 (In3Zn)", "note": "Its form is shallow in r²SCAN, and may ionise in a larger cell.", "r²SCAN, whole hole": -0.19, "r²SCAN, half a hole": -0.33, "LAK, whole hole": -0.2}, {"member": "cell 7, site 101, O 160 (In3)", "r²SCAN, half a hole": -0.34, "LAK, whole hole": -0.13}, {"r²SCAN, whole hole": -0.34, "r²SCAN, half a hole": -0.47, "LAK, whole hole": -0.41}]}, {"quantity": "the change from the perfect film in the mean energy of the most changed O within 4 Å at charge 0, in eV", "methods_and_checks": ["Plane-wave PAW DFT in VASP 6.6.1, with the potentials In_d, Ga_d_GW, Zn, O and H, at 450 eV, in a periodic amorphous cell of about 72 metal atoms, made self-consistent at the one k-point (¼, ¼, ¼). Each run begins with a rough one in PBEsol, which in a charged cell gives a BRMIX warning, as it starts from neutral atoms. Every run is a single point at a structure that r²SCAN relaxed in our DFT code, in a cell that a learned potential had quenched. A defect's structure is a minimum from a search about one site. It needn't be the lowest there, nor its charge the stable one. The cell has one defect for about 100 O, and a uniform background cancels any charge. Its O are matched to the perfect film's by the least movement, which also names any vacant site, and a distance from the defect is from the nearest of that site and its H. The O K edge is the absorption of X-rays by one O's 1s electron, in the dipole approximation, as the mean of three polarisations. The cell is made self-consistent, without spin, with a whole 1s electron or half of one taken from that O and from the cell, in the meta-GGA r²SCAN or LAK. With that density held, the empty levels are found at four special k-points. A line's energy is its level, plus the cost in total energy of the whole hole in the same functional, plus one constant for each method, which puts crystalline ZnO's highest peak at 537.6 eV, the median of seven published spectra, which span 1.1 eV. Lines are Gaussians, 1 eV wide at half height, and there are no vibrations or excitations of a second electron. Everything is for 528 to 548 eV. The edge is where the cross-section first reaches 0.25 Mb, the mean energy is weighted by it, and a peak is a maximum that stands out by 3% of the highest. An initial-state shift is the depth of r²SCAN's 1s level with no hole, less the mean in the perfect cell. For that, the levels of the half of the atoms that lie furthest from the defect are aligned with the perfect cell's. The O is the hydroxyl's, or at a vacancy the one within 4 Å whose level the vacancy changes most, up or down. It's compared with the O at the same site of the perfect film. A film's spectrum would be the mean over all its O. In, Ga and Zn count as bonded to O within 2.65, 2.35 and 2.5 Å, and to H within 2.45, 2.2 and 2.25, and H to O within 1.3. At three sites in r²SCAN with a whole hole, a 3×3×3 mesh in place of the four k-points changed the cross-section by 1% on average, and moved the edge and peaks by at most 0.1 eV, though a faint peak can come or go. No larger cell was tried, and no second code has repeated a spectrum. Six measured peaks of crystalline β-Ga₂O₃, In₂O₃ and Mg(OH)₂ were compared with our nearest ones. On the scale that we had fixed beforehand, from the highest peaks of ZnO and MgO, r²SCAN's with a whole hole were 1.0 eV off on average, or 30% of the peaks' spacing, which misses our bar of 15%. That matched different peaks of MgO, so after seeing the spectra we set the scale here on ZnO alone. On it the miss is 0.5 eV (15%) with a whole hole in either functional, which is no fresh test. Half a hole does as well on the oxides, but gives no separate first peak in the hydroxide. The heights weren't checked, and we found no measured spectrum of a film like these or of a defect."], "members": [{"note": "Its form relaxes to another structure in HSE06.", "r²SCAN, whole hole": 0.33}, {"member": "cell 1, site 137, O 85 (In3)", "note": "Its form is shallow in r²SCAN, and may ionise in a larger cell.", "r²SCAN, whole hole": 0.01, "r²SCAN, half a hole": 0.01, "LAK, whole hole": 0.0}, {"member": "cell 1, site 140, O 121 (In3Zn)", "note": "Its form is shallow in r²SCAN, and may ionise in a larger cell.", "r²SCAN, whole hole": 0.41, "LAK, whole hole": 0.42}, {"member": "cell 2, site 136, O 165 (In3Zn)", "note": "Its form is shallow in r²SCAN, and may ionise in a larger cell. Its form leaves a lasting rearrangement of the film. Its form relaxes to another structure in HSE06.", "r²SCAN, half a hole": 0.32}, {"note": "Its form is shallow in r²SCAN, and may ionise in a larger cell.", "LAK, whole hole": -0.5}, {"member": "cell 2, site 88, O 82 (In3)", "r²SCAN, whole hole": -0.14, "r²SCAN, half a hole": -0.2}, {"note": "Its form is shallow in r²SCAN, and may ionise in a larger cell.", "r²SCAN, whole hole": 0.02, "r²SCAN, half a hole": -0.04, "LAK, whole hole": 0.04}, {"member": "cell 3, site 139, O 80 (In2Zn)", "note": "Its form is shallow in r²SCAN, and may ionise in a larger cell.", "LAK, whole hole": 0.3}, {"r²SCAN, whole hole": 0.09, "r²SCAN, half a hole": -0.07, "LAK, whole hole": 0.07}, {"note": "Its form is shallow in r²SCAN, and may ionise in a larger cell.", "LAK, whole hole": -0.24}, {"r²SCAN, whole hole": -0.09, "r²SCAN, half a hole": -0.17, "LAK, whole hole": -0.09}, {"r²SCAN, whole hole": 0.01, "r²SCAN, half a hole": -0.09, "LAK, whole hole": 0.02}, {"member": "cell 4, site 96, O 131 (In4)", "note": "Its form is shallow in r²SCAN, and may ionise in a larger cell.", "r²SCAN, half a hole": -0.47, "LAK, whole hole": -0.36}, {"note": "Its form is shallow in r²SCAN, and may ionise in a larger cell. Its form leaves a lasting rearrangement of the film.", "r²SCAN, whole hole": 0.04, "r²SCAN, half a hole": -0.07, "LAK, whole hole": 0.04}, {"note": "Its form is shallow in r²SCAN, and may ionise in a larger cell.", "r²SCAN, whole hole": -0.03, "r²SCAN, half a hole": -0.13, "LAK, whole hole": -0.01}, {"member": "cell 6, site 100, O 89 (In3Zn)", "note": "Its form is shallow in r²SCAN, and may ionise in a larger cell.", "r²SCAN, whole hole": -0.05, "LAK, whole hole": -0.06}, {"member": "cell 6, site 133, O 73 (In3Zn)", "note": "Its form is shallow in r²SCAN, and may ionise in a larger cell.", "r²SCAN, whole hole": -0.41, "r²SCAN, half a hole": -0.55, "LAK, whole hole": -0.39}, {"r²SCAN, whole hole": -0.01, "r²SCAN, half a hole": -0.1, "LAK, whole hole": 0.01}, {"member": "cell 7, site 101, O 160 (In3)", "r²SCAN, whole hole": 0.34}, {"r²SCAN, whole hole": -0.1, "r²SCAN, half a hole": -0.19, "LAK, whole hole": -0.13}]}, {"quantity": "the edge of the most changed O within 4 Å at charge +2, in eV", "methods_and_checks": ["Plane-wave PAW DFT in VASP 6.6.1, with the potentials In_d, Ga_d_GW, Zn, O and H, at 450 eV, in a periodic amorphous cell of about 72 metal atoms, made self-consistent at the one k-point (¼, ¼, ¼). Each run begins with a rough one in PBEsol, which in a charged cell gives a BRMIX warning, as it starts from neutral atoms. Every run is a single point at a structure that r²SCAN relaxed in our DFT code, in a cell that a learned potential had quenched. A defect's structure is a minimum from a search about one site. It needn't be the lowest there, nor its charge the stable one. The cell has one defect for about 100 O, and a uniform background cancels any charge. Its O are matched to the perfect film's by the least movement, which also names any vacant site, and a distance from the defect is from the nearest of that site and its H. The O K edge is the absorption of X-rays by one O's 1s electron, in the dipole approximation, as the mean of three polarisations. The cell is made self-consistent, without spin, with a whole 1s electron or half of one taken from that O and from the cell, in the meta-GGA r²SCAN or LAK. With that density held, the empty levels are found at four special k-points. A line's energy is its level, plus the cost in total energy of the whole hole in the same functional, plus one constant for each method, which puts crystalline ZnO's highest peak at 537.6 eV, the median of seven published spectra, which span 1.1 eV. Lines are Gaussians, 1 eV wide at half height, and there are no vibrations or excitations of a second electron. Everything is for 528 to 548 eV. The edge is where the cross-section first reaches 0.25 Mb, the mean energy is weighted by it, and a peak is a maximum that stands out by 3% of the highest. An initial-state shift is the depth of r²SCAN's 1s level with no hole, less the mean in the perfect cell. For that, the levels of the half of the atoms that lie furthest from the defect are aligned with the perfect cell's. The O is the hydroxyl's, or at a vacancy the one within 4 Å whose level the vacancy changes most, up or down. It's compared with the O at the same site of the perfect film. A film's spectrum would be the mean over all its O. The initial-state shifts aren't corrected for the charged defect's periodic images or background. In, Ga and Zn count as bonded to O within 2.65, 2.35 and 2.5 Å, and to H within 2.45, 2.2 and 2.25, and H to O within 1.3. At three sites in r²SCAN with a whole hole, a 3×3×3 mesh in place of the four k-points changed the cross-section by 1% on average, and moved the edge and peaks by at most 0.1 eV, though a faint peak can come or go. No larger cell was tried, and no second code has repeated a spectrum. Six measured peaks of crystalline β-Ga₂O₃, In₂O₃ and Mg(OH)₂ were compared with our nearest ones. On the scale that we had fixed beforehand, from the highest peaks of ZnO and MgO, r²SCAN's with a whole hole were 1.0 eV off on average, or 30% of the peaks' spacing, which misses our bar of 15%. That matched different peaks of MgO, so after seeing the spectra we set the scale here on ZnO alone. On it the miss is 0.5 eV (15%) with a whole hole in either functional, which is no fresh test. Half a hole does as well on the oxides, but gives no separate first peak in the hydroxide. The heights weren't checked, and we found no measured spectrum of a film like these or of a defect."], "members": [{"note": "Its form lies over another that a wider search found at its site.", "r²SCAN, whole hole": 531.21, "r²SCAN, half a hole": 531.12, "LAK, whole hole": 531.12}, {"note": "Its form leaves a lasting rearrangement of the film."}, {"r²SCAN, whole hole": 531.42, "r²SCAN, half a hole": 531.22}, {"member": "cell 1, site 140, O 142 (In4)", "r²SCAN, half a hole": 531.07}, {"member": "cell 1, site 151, O 86 (In3Zn)", "r²SCAN, whole hole": 531.39, "r²SCAN, half a hole": 531.15}, {"member": "cell 2, site 136, O 101 (In3)", "note": "Its form lies over another that a wider search found at its site.", "r²SCAN, whole hole": 530.05, "r²SCAN, half a hole": 529.89, "LAK, whole hole": 529.92}, {"member": "cell 2, site 136, from a later search, O 128 (In2Zn2)", "note": "Its form lies over another that a wider search found at its site.", "LAK, whole hole": 531.22}, {"note": "Its form leaves a lasting rearrangement of the film."}, {"member": "cell 2, site 84, O 125 (In4)", "note": "Its form relaxes to another structure in HSE06.", "r²SCAN, whole hole": 531.47, "r²SCAN, half a hole": 531.3, "LAK, whole hole": 531.44}, {"member": "cell 2, site 88, O 82 (In3)", "r²SCAN, whole hole": 530.63, "r²SCAN, half a hole": 530.53, "LAK, whole hole": 530.29}, {"r²SCAN, whole hole": 531.04, "r²SCAN, half a hole": 530.79, "LAK, whole hole": 530.93}, {"member": "cell 3, site 139, O 82 (In2Zn)", "note": "Its form leaves a lasting rearrangement of the film.", "r²SCAN, whole hole": 530.92, "r²SCAN, half a hole": 530.67, "LAK, whole hole": 530.85}, {"r²SCAN, whole hole": 531.19, "r²SCAN, half a hole": 530.98, "LAK, whole hole": 531.1}, {"member": "cell 3, site 94, O 128 (In3)", "r²SCAN, whole hole": 531.21, "r²SCAN, half a hole": 530.94, "LAK, whole hole": 531.14}, {"note": "Its form leaves a lasting rearrangement of the film.", "r²SCAN, whole hole": 531.56}, {"note": "Its form leaves a lasting rearrangement of the film. Its form lies over another that a wider search found at its site.", "r²SCAN, whole hole": 530.87, "r²SCAN, half a hole": 530.69, "LAK, whole hole": 530.72}, {"note": "Its form leaves a lasting rearrangement of the film.", "r²SCAN, whole hole": 530.92, "r²SCAN, half a hole": 530.75, "LAK, whole hole": 530.76}, {"r²SCAN, whole hole": 531.06, "r²SCAN, half a hole": 530.74, "LAK, whole hole": 530.93}, {"member": "cell 4, site 96, O 146 (In2Zn)", "note": "Its form leaves a lasting rearrangement of the film. Its form lies over another that a wider search found at its site.", "LAK, whole hole": 531.25}, {"member": "cell 4, site 96, from a later search, O 171 (In4)", "LAK, whole hole": 531.49}, {"member": "cell 5, site 113, O 76 (In3Zn)", "note": "Its form lies over another that a wider search found at its site.", "r²SCAN, whole hole": 531.51, "r²SCAN, half a hole": 531.33}, {"member": "cell 5, site 143, O 87 (In4)", "r²SCAN, whole hole": 531.11, "r²SCAN, half a hole": 530.93, "LAK, whole hole": 530.96}, {"member": "cell 5, site 153, O 129 (In4)", "r²SCAN, whole hole": 531.45, "r²SCAN, half a hole": 531.23, "LAK, whole hole": 531.39}, {"note": "Its form lies over another that a wider search found at its site.", "r²SCAN, whole hole": 531.68, "r²SCAN, half a hole": 531.56, "LAK, whole hole": 531.56}, {"r²SCAN, whole hole": 531.33}, {"member": "cell 6, site 100, O 122 (In4)", "r²SCAN, whole hole": 531.44, "r²SCAN, half a hole": 531.22, "LAK, whole hole": 531.42}, {"member": "cell 6, site 101, O 88 (In4)", "r²SCAN, half a hole": 531.08}, {"member": "cell 6, site 133, O 129 (In4)", "r²SCAN, whole hole": 531.79, "r²SCAN, half a hole": 531.62, "LAK, whole hole": 531.72}, {"r²SCAN, whole hole": 530.79, "r²SCAN, half a hole": 530.53}, {"member": "cell 7, site 101, O 115 (In3)", "note": "Its form lies over another that a wider search found at its site.", "r²SCAN, whole hole": 530.59, "r²SCAN, half a hole": 530.5, "LAK, whole hole": 530.46}, {"member": "cell 7, site 101, from a later search, O 160 (In3Zn)", "r²SCAN, whole hole": 531.5, "r²SCAN, half a hole": 531.31, "LAK, whole hole": 531.42}, {"member": "cell 7, site 167, O 74 (In3Zn)", "r²SCAN, whole hole": 531.11, "r²SCAN, half a hole": 530.9, "LAK, whole hole": 531.01}]}, {"quantity": "the mean energy of the most changed O within 4 Å at charge +2, in eV", "methods_and_checks": ["Plane-wave PAW DFT in VASP 6.6.1, with the potentials In_d, Ga_d_GW, Zn, O and H, at 450 eV, in a periodic amorphous cell of about 72 metal atoms, made self-consistent at the one k-point (¼, ¼, ¼). Each run begins with a rough one in PBEsol, which in a charged cell gives a BRMIX warning, as it starts from neutral atoms. Every run is a single point at a structure that r²SCAN relaxed in our DFT code, in a cell that a learned potential had quenched. A defect's structure is a minimum from a search about one site. It needn't be the lowest there, nor its charge the stable one. The cell has one defect for about 100 O, and a uniform background cancels any charge. Its O are matched to the perfect film's by the least movement, which also names any vacant site, and a distance from the defect is from the nearest of that site and its H. The O K edge is the absorption of X-rays by one O's 1s electron, in the dipole approximation, as the mean of three polarisations. The cell is made self-consistent, without spin, with a whole 1s electron or half of one taken from that O and from the cell, in the meta-GGA r²SCAN or LAK. With that density held, the empty levels are found at four special k-points. A line's energy is its level, plus the cost in total energy of the whole hole in the same functional, plus one constant for each method, which puts crystalline ZnO's highest peak at 537.6 eV, the median of seven published spectra, which span 1.1 eV. Lines are Gaussians, 1 eV wide at half height, and there are no vibrations or excitations of a second electron. Everything is for 528 to 548 eV. The edge is where the cross-section first reaches 0.25 Mb, the mean energy is weighted by it, and a peak is a maximum that stands out by 3% of the highest. An initial-state shift is the depth of r²SCAN's 1s level with no hole, less the mean in the perfect cell. For that, the levels of the half of the atoms that lie furthest from the defect are aligned with the perfect cell's. The O is the hydroxyl's, or at a vacancy the one within 4 Å whose level the vacancy changes most, up or down. It's compared with the O at the same site of the perfect film. A film's spectrum would be the mean over all its O. The initial-state shifts aren't corrected for the charged defect's periodic images or background. In, Ga and Zn count as bonded to O within 2.65, 2.35 and 2.5 Å, and to H within 2.45, 2.2 and 2.25, and H to O within 1.3. At three sites in r²SCAN with a whole hole, a 3×3×3 mesh in place of the four k-points changed the cross-section by 1% on average, and moved the edge and peaks by at most 0.1 eV, though a faint peak can come or go. No larger cell was tried, and no second code has repeated a spectrum. Six measured peaks of crystalline β-Ga₂O₃, In₂O₃ and Mg(OH)₂ were compared with our nearest ones. On the scale that we had fixed beforehand, from the highest peaks of ZnO and MgO, r²SCAN's with a whole hole were 1.0 eV off on average, or 30% of the peaks' spacing, which misses our bar of 15%. That matched different peaks of MgO, so after seeing the spectra we set the scale here on ZnO alone. On it the miss is 0.5 eV (15%) with a whole hole in either functional, which is no fresh test. Half a hole does as well on the oxides, but gives no separate first peak in the hydroxide. The heights weren't checked, and we found no measured spectrum of a film like these or of a defect."], "members": [{"note": "Its form lies over another that a wider search found at its site.", "r²SCAN, half a hole": 538.44, "LAK, whole hole": 538.37}, {"note": "Its form leaves a lasting rearrangement of the film."}, {"r²SCAN, whole hole": 538.02, "r²SCAN, half a hole": 538.06, "LAK, whole hole": 537.99}, {"member": "cell 1, site 140, O 142 (In4)", "r²SCAN, whole hole": 538.15, "LAK, whole hole": 538.1}, {"member": "cell 1, site 151, O 86 (In3Zn)", "r²SCAN, whole hole": 538.04, "r²SCAN, half a hole": 538.08, "LAK, whole hole": 537.97}, {"member": "cell 2, site 136, O 101 (In3)", "note": "Its form lies over another that a wider search found at its site.", "r²SCAN, whole hole": 538.07, "r²SCAN, half a hole": 537.99, "LAK, whole hole": 538.07}, {"member": "cell 2, site 136, from a later search, O 128 (In2Zn2)", "note": "Its form lies over another that a wider search found at its site.", "r²SCAN, whole hole": 538.36, "r²SCAN, half a hole": 538.44, "LAK, whole hole": 538.31}, {"note": "Its form leaves a lasting rearrangement of the film."}, {"member": "cell 2, site 84, O 125 (In4)", "note": "Its form relaxes to another structure in HSE06.", "r²SCAN, whole hole": 537.85, "r²SCAN, half a hole": 537.89, "LAK, whole hole": 537.85}, {"member": "cell 2, site 88, O 82 (In3)", "r²SCAN, half a hole": 538.4}, {"r²SCAN, whole hole": 538.4, "r²SCAN, half a hole": 538.42}, {"member": "cell 3, site 139, O 82 (In2Zn)", "note": "Its form leaves a lasting rearrangement of the film.", "r²SCAN, half a hole": 538.36, "LAK, whole hole": 538.29}, {"member": "cell 3, site 94, O 128 (In3)", "r²SCAN, whole hole": 538.15, "r²SCAN, half a hole": 538.24, "LAK, whole hole": 538.12}, {"note": "Its form leaves a lasting rearrangement of the film.", "r²SCAN, whole hole": 538.23, "r²SCAN, half a hole": 538.39}, {"note": "Its form leaves a lasting rearrangement of the film. Its form lies over another that a wider search found at its site.", "r²SCAN, whole hole": 538.09, "r²SCAN, half a hole": 538.12, "LAK, whole hole": 538.06}, {"note": "Its form leaves a lasting rearrangement of the film.", "r²SCAN, whole hole": 538.04, "r²SCAN, half a hole": 538.07, "LAK, whole hole": 538.0}, {"r²SCAN, whole hole": 538.47, "r²SCAN, half a hole": 538.48, "LAK, whole hole": 538.39}, {"member": "cell 4, site 96, O 146 (In2Zn)", "note": "Its form leaves a lasting rearrangement of the film. Its form lies over another that a wider search found at its site.", "r²SCAN, whole hole": 538.72, "r²SCAN, half a hole": 538.85, "LAK, whole hole": 538.64}, {"member": "cell 4, site 96, from a later search, O 171 (In4)", "r²SCAN, whole hole": 537.6, "r²SCAN, half a hole": 537.63, "LAK, whole hole": 537.57}, {"member": "cell 5, site 113, O 76 (In3Zn)", "note": "Its form lies over another that a wider search found at its site.", "r²SCAN, whole hole": 538.36, "r²SCAN, half a hole": 538.41, "LAK, whole hole": 538.31}, {"member": "cell 5, site 143, O 87 (In4)", "r²SCAN, whole hole": 538.23, "r²SCAN, half a hole": 538.23}, {"member": "cell 5, site 153, O 129 (In4)"}, {"note": "Its form lies over another that a wider search found at its site.", "r²SCAN, whole hole": 538.54, "r²SCAN, half a hole": 538.65, "LAK, whole hole": 538.48}, {"r²SCAN, whole hole": 538.28, "r²SCAN, half a hole": 538.35}, {"member": "cell 6, site 100, O 122 (In4)", "LAK, whole hole": 538.23}, {"member": "cell 6, site 101, O 88 (In4)", "r²SCAN, whole hole": 538.23, "LAK, whole hole": 538.2}, {"member": "cell 6, site 133, O 129 (In4)", "r²SCAN, whole hole": 538.48, "r²SCAN, half a hole": 538.57}, {"r²SCAN, whole hole": 538.35, "r²SCAN, half a hole": 538.39, "LAK, whole hole": 538.35}, {"member": "cell 7, site 101, O 115 (In3)", "note": "Its form lies over another that a wider search found at its site.", "r²SCAN, whole hole": 537.94, "r²SCAN, half a hole": 537.92, "LAK, whole hole": 537.9}, {"member": "cell 7, site 101, from a later search, O 160 (In3Zn)", "r²SCAN, whole hole": 538.14, "r²SCAN, half a hole": 538.24, "LAK, whole hole": 538.07}, {"member": "cell 7, site 167, O 74 (In3Zn)", "r²SCAN, whole hole": 538.07, "r²SCAN, half a hole": 538.14, "LAK, whole hole": 538.05}]}, {"quantity": "the change from the perfect film in the edge of the most changed O within 4 Å at charge +2, in eV", "methods_and_checks": ["Plane-wave PAW DFT in VASP 6.6.1, with the potentials In_d, Ga_d_GW, Zn, O and H, at 450 eV, in a periodic amorphous cell of about 72 metal atoms, made self-consistent at the one k-point (¼, ¼, ¼). Each run begins with a rough one in PBEsol, which in a charged cell gives a BRMIX warning, as it starts from neutral atoms. Every run is a single point at a structure that r²SCAN relaxed in our DFT code, in a cell that a learned potential had quenched. A defect's structure is a minimum from a search about one site. It needn't be the lowest there, nor its charge the stable one. The cell has one defect for about 100 O, and a uniform background cancels any charge. Its O are matched to the perfect film's by the least movement, which also names any vacant site, and a distance from the defect is from the nearest of that site and its H. The O K edge is the absorption of X-rays by one O's 1s electron, in the dipole approximation, as the mean of three polarisations. The cell is made self-consistent, without spin, with a whole 1s electron or half of one taken from that O and from the cell, in the meta-GGA r²SCAN or LAK. With that density held, the empty levels are found at four special k-points. A line's energy is its level, plus the cost in total energy of the whole hole in the same functional, plus one constant for each method, which puts crystalline ZnO's highest peak at 537.6 eV, the median of seven published spectra, which span 1.1 eV. Lines are Gaussians, 1 eV wide at half height, and there are no vibrations or excitations of a second electron. Everything is for 528 to 548 eV. The edge is where the cross-section first reaches 0.25 Mb, the mean energy is weighted by it, and a peak is a maximum that stands out by 3% of the highest. An initial-state shift is the depth of r²SCAN's 1s level with no hole, less the mean in the perfect cell. For that, the levels of the half of the atoms that lie furthest from the defect are aligned with the perfect cell's. The O is the hydroxyl's, or at a vacancy the one within 4 Å whose level the vacancy changes most, up or down. It's compared with the O at the same site of the perfect film. A film's spectrum would be the mean over all its O. The initial-state shifts aren't corrected for the charged defect's periodic images or background. In, Ga and Zn count as bonded to O within 2.65, 2.35 and 2.5 Å, and to H within 2.45, 2.2 and 2.25, and H to O within 1.3. At three sites in r²SCAN with a whole hole, a 3×3×3 mesh in place of the four k-points changed the cross-section by 1% on average, and moved the edge and peaks by at most 0.1 eV, though a faint peak can come or go. No larger cell was tried, and no second code has repeated a spectrum. Six measured peaks of crystalline β-Ga₂O₃, In₂O₃ and Mg(OH)₂ were compared with our nearest ones. On the scale that we had fixed beforehand, from the highest peaks of ZnO and MgO, r²SCAN's with a whole hole were 1.0 eV off on average, or 30% of the peaks' spacing, which misses our bar of 15%. That matched different peaks of MgO, so after seeing the spectra we set the scale here on ZnO alone. On it the miss is 0.5 eV (15%) with a whole hole in either functional, which is no fresh test. Half a hole does as well on the oxides, but gives no separate first peak in the hydroxide. The heights weren't checked, and we found no measured spectrum of a film like these or of a defect."], "members": [{"note": "Its form lies over another that a wider search found at its site.", "r²SCAN, whole hole": -0.41, "r²SCAN, half a hole": -0.36, "LAK, whole hole": -0.45}, {"note": "Its form leaves a lasting rearrangement of the film."}, {"r²SCAN, whole hole": 0.03, "r²SCAN, half a hole": -0.11, "LAK, whole hole": 0.07}, {"member": "cell 1, site 140, O 142 (In4)", "r²SCAN, whole hole": -0.39, "r²SCAN, half a hole": -0.41, "LAK, whole hole": -0.47}, {"member": "cell 1, site 151, O 86 (In3Zn)", "r²SCAN, half a hole": -0.19}, {"member": "cell 2, site 136, O 101 (In3)", "note": "Its form lies over another that a wider search found at its site.", "r²SCAN, whole hole": -1.16, "r²SCAN, half a hole": -1.14, "LAK, whole hole": -1.29}, {"member": "cell 2, site 136, from a later search, O 128 (In2Zn2)", "note": "Its form lies over another that a wider search found at its site.", "r²SCAN, whole hole": 0.17, "LAK, whole hole": 0.01}, {"note": "Its form leaves a lasting rearrangement of the film."}, {"member": "cell 2, site 84, O 125 (In4)", "note": "Its form relaxes to another structure in HSE06.", "r²SCAN, whole hole": 0.11, "r²SCAN, half a hole": 0.07, "LAK, whole hole": 0.13}, {"member": "cell 2, site 88, O 82 (In3)", "r²SCAN, whole hole": -0.74, "r²SCAN, half a hole": -0.73, "LAK, whole hole": -0.97}, {"r²SCAN, whole hole": -0.53, "r²SCAN, half a hole": -0.69, "LAK, whole hole": -0.6}, {"member": "cell 3, site 139, O 82 (In2Zn)", "note": "Its form leaves a lasting rearrangement of the film.", "r²SCAN, half a hole": -0.37, "LAK, whole hole": -0.37}, {"r²SCAN, whole hole": -0.1}, {"member": "cell 3, site 94, O 128 (In3)", "r²SCAN, half a hole": -0.54, "LAK, whole hole": -0.34}, {"note": "Its form leaves a lasting rearrangement of the film.", "r²SCAN, whole hole": -0.25, "r²SCAN, half a hole": -0.3}, {"note": "Its form leaves a lasting rearrangement of the film. Its form lies over another that a wider search found at its site.", "r²SCAN, whole hole": -0.64, "r²SCAN, half a hole": -0.63, "LAK, whole hole": -0.78}, {"note": "Its form leaves a lasting rearrangement of the film.", "r²SCAN, whole hole": -0.59, "r²SCAN, half a hole": -0.57, "LAK, whole hole": -0.74}, {"r²SCAN, whole hole": -0.52, "r²SCAN, half a hole": -0.84, "LAK, whole hole": -0.65}, {"member": "cell 4, site 96, O 146 (In2Zn)", "note": "Its form leaves a lasting rearrangement of the film. Its form lies over another that a wider search found at its site.", "r²SCAN, whole hole": -0.11}, {"member": "cell 4, site 96, from a later search, O 171 (In4)", "LAK, whole hole": 0.17}, {"member": "cell 5, site 113, O 76 (In3Zn)", "note": "Its form lies over another that a wider search found at its site.", "r²SCAN, whole hole": 0.45, "r²SCAN, half a hole": 0.43, "LAK, whole hole": 0.42}, {"member": "cell 5, site 143, O 87 (In4)", "r²SCAN, whole hole": -0.41, "r²SCAN, half a hole": -0.42}, {"member": "cell 5, site 153, O 129 (In4)", "r²SCAN, whole hole": 0.06, "r²SCAN, half a hole": 0.03, "LAK, whole hole": 0.03}, {"note": "Its form lies over another that a wider search found at its site.", "r²SCAN, half a hole": -0.1}, {"r²SCAN, whole hole": 0.17, "LAK, whole hole": 0.09}, {"member": "cell 6, site 100, O 122 (In4)", "r²SCAN, whole hole": -0.04, "r²SCAN, half a hole": -0.1, "LAK, whole hole": -0.06}, {"member": "cell 6, site 101, O 88 (In4)", "r²SCAN, whole hole": 0.13, "r²SCAN, half a hole": 0.06, "LAK, whole hole": 0.11}, {"member": "cell 6, site 133, O 129 (In4)", "r²SCAN, whole hole": 0.33, "r²SCAN, half a hole": 0.36}, {"r²SCAN, whole hole": -0.66, "r²SCAN, half a hole": -0.74, "LAK, whole hole": -0.75}, {"member": "cell 7, site 101, O 115 (In3)", "note": "Its form lies over another that a wider search found at its site.", "r²SCAN, whole hole": -1.05, "r²SCAN, half a hole": -1.14, "LAK, whole hole": -1.09}, {"member": "cell 7, site 101, from a later search, O 160 (In3Zn)", "r²SCAN, whole hole": -0.03, "r²SCAN, half a hole": -0.01, "LAK, whole hole": -0.04}, {"member": "cell 7, site 167, O 74 (In3Zn)", "r²SCAN, half a hole": -0.36, "LAK, whole hole": -0.33}, {"r²SCAN, half a hole": -0.4}]}, {"quantity": "the change from the perfect film in the mean energy of the most changed O within 4 Å at charge +2, in eV", "methods_and_checks": ["Plane-wave PAW DFT in VASP 6.6.1, with the potentials In_d, Ga_d_GW, Zn, O and H, at 450 eV, in a periodic amorphous cell of about 72 metal atoms, made self-consistent at the one k-point (¼, ¼, ¼). Each run begins with a rough one in PBEsol, which in a charged cell gives a BRMIX warning, as it starts from neutral atoms. Every run is a single point at a structure that r²SCAN relaxed in our DFT code, in a cell that a learned potential had quenched. A defect's structure is a minimum from a search about one site. It needn't be the lowest there, nor its charge the stable one. The cell has one defect for about 100 O, and a uniform background cancels any charge. Its O are matched to the perfect film's by the least movement, which also names any vacant site, and a distance from the defect is from the nearest of that site and its H. The O K edge is the absorption of X-rays by one O's 1s electron, in the dipole approximation, as the mean of three polarisations. The cell is made self-consistent, without spin, with a whole 1s electron or half of one taken from that O and from the cell, in the meta-GGA r²SCAN or LAK. With that density held, the empty levels are found at four special k-points. A line's energy is its level, plus the cost in total energy of the whole hole in the same functional, plus one constant for each method, which puts crystalline ZnO's highest peak at 537.6 eV, the median of seven published spectra, which span 1.1 eV. Lines are Gaussians, 1 eV wide at half height, and there are no vibrations or excitations of a second electron. Everything is for 528 to 548 eV. The edge is where the cross-section first reaches 0.25 Mb, the mean energy is weighted by it, and a peak is a maximum that stands out by 3% of the highest. An initial-state shift is the depth of r²SCAN's 1s level with no hole, less the mean in the perfect cell. For that, the levels of the half of the atoms that lie furthest from the defect are aligned with the perfect cell's. The O is the hydroxyl's, or at a vacancy the one within 4 Å whose level the vacancy changes most, up or down. It's compared with the O at the same site of the perfect film. A film's spectrum would be the mean over all its O. The initial-state shifts aren't corrected for the charged defect's periodic images or background. In, Ga and Zn count as bonded to O within 2.65, 2.35 and 2.5 Å, and to H within 2.45, 2.2 and 2.25, and H to O within 1.3. At three sites in r²SCAN with a whole hole, a 3×3×3 mesh in place of the four k-points changed the cross-section by 1% on average, and moved the edge and peaks by at most 0.1 eV, though a faint peak can come or go. No larger cell was tried, and no second code has repeated a spectrum. Six measured peaks of crystalline β-Ga₂O₃, In₂O₃ and Mg(OH)₂ were compared with our nearest ones. On the scale that we had fixed beforehand, from the highest peaks of ZnO and MgO, r²SCAN's with a whole hole were 1.0 eV off on average, or 30% of the peaks' spacing, which misses our bar of 15%. That matched different peaks of MgO, so after seeing the spectra we set the scale here on ZnO alone. On it the miss is 0.5 eV (15%) with a whole hole in either functional, which is no fresh test. Half a hole does as well on the oxides, but gives no separate first peak in the hydroxide. The heights weren't checked, and we found no measured spectrum of a film like these or of a defect."], "members": [{"note": "Its form lies over another that a wider search found at its site.", "r²SCAN, whole hole": 0.48, "LAK, whole hole": 0.5}, {"note": "Its form leaves a lasting rearrangement of the film.", "r²SCAN, whole hole": 0.56, "r²SCAN, half a hole": 0.57, "LAK, whole hole": 0.59}, {"r²SCAN, whole hole": -0.77, "r²SCAN, half a hole": -0.86, "LAK, whole hole": -0.79}, {"member": "cell 1, site 140, O 142 (In4)"}, {"member": "cell 1, site 151, O 86 (In3Zn)", "r²SCAN, whole hole": 0.07, "r²SCAN, half a hole": -0.02, "LAK, whole hole": 0.04}, {"member": "cell 2, site 136, O 101 (In3)", "note": "Its form lies over another that a wider search found at its site.", "r²SCAN, whole hole": 0.52, "r²SCAN, half a hole": 0.37, "LAK, whole hole": 0.5}, {"member": "cell 2, site 136, from a later search, O 128 (In2Zn2)", "note": "Its form lies over another that a wider search found at its site.", "r²SCAN, whole hole": 0.81, "r²SCAN, half a hole": 0.82, "LAK, whole hole": 0.75}, {"note": "Its form leaves a lasting rearrangement of the film.", "r²SCAN, whole hole": -0.52, "r²SCAN, half a hole": -0.61, "LAK, whole hole": -0.54}, {"member": "cell 2, site 84, O 125 (In4)", "note": "Its form relaxes to another structure in HSE06.", "r²SCAN, whole hole": -0.56, "r²SCAN, half a hole": -0.63, "LAK, whole hole": -0.59}, {"member": "cell 2, site 88, O 82 (In3)", "r²SCAN, whole hole": -0.12, "r²SCAN, half a hole": -0.2}, {"r²SCAN, half a hole": -0.31, "LAK, whole hole": -0.17}, {"member": "cell 3, site 139, O 82 (In2Zn)", "note": "Its form leaves a lasting rearrangement of the film.", "r²SCAN, whole hole": -0.07, "r²SCAN, half a hole": -0.09, "LAK, whole hole": -0.07}, {"r²SCAN, whole hole": 0.01, "r²SCAN, half a hole": -0.03, "LAK, whole hole": 0.0}, {"member": "cell 3, site 94, O 128 (In3)", "r²SCAN, whole hole": -0.32, "r²SCAN, half a hole": -0.46, "LAK, whole hole": -0.34}, {"note": "Its form leaves a lasting rearrangement of the film.", "r²SCAN, whole hole": -0.06, "r²SCAN, half a hole": -0.08, "LAK, whole hole": -0.07}, {"note": "Its form leaves a lasting rearrangement of the film. Its form lies over another that a wider search found at its site.", "r²SCAN, whole hole": 0.36, "LAK, whole hole": 0.33}, {"note": "Its form leaves a lasting rearrangement of the film.", "r²SCAN, whole hole": 0.31, "r²SCAN, half a hole": 0.33}, {"r²SCAN, whole hole": -0.11, "r²SCAN, half a hole": -0.31, "LAK, whole hole": -0.14}, {"member": "cell 4, site 96, O 146 (In2Zn)", "note": "Its form leaves a lasting rearrangement of the film. Its form lies over another that a wider search found at its site.", "r²SCAN, whole hole": 0.06, "r²SCAN, half a hole": 0.11, "LAK, whole hole": 0.04}, {"member": "cell 4, site 96, from a later search, O 171 (In4)", "r²SCAN, whole hole": -0.4, "r²SCAN, half a hole": -0.44, "LAK, whole hole": -0.44}, {"member": "cell 5, site 113, O 76 (In3Zn)", "note": "Its form lies over another that a wider search found at its site.", "LAK, whole hole": -0.19}, {"member": "cell 5, site 143, O 87 (In4)", "r²SCAN, half a hole": -0.32, "LAK, whole hole": -0.25}, {"member": "cell 5, site 153, O 129 (In4)", "LAK, whole hole": -0.25}, {"note": "Its form lies over another that a wider search found at its site.", "r²SCAN, whole hole": -0.13, "r²SCAN, half a hole": -0.17}, {"r²SCAN, whole hole": 0.04, "r²SCAN, half a hole": 0.02, "LAK, whole hole": 0.02}, {"member": "cell 6, site 100, O 122 (In4)", "r²SCAN, whole hole": -0.19}, {"member": "cell 6, site 101, O 88 (In4)", "r²SCAN, whole hole": 0.08, "r²SCAN, half a hole": 0.04, "LAK, whole hole": 0.06}, {"member": "cell 6, site 133, O 129 (In4)", "r²SCAN, whole hole": 0.03, "r²SCAN, half a hole": -0.01, "LAK, whole hole": -0.01}, {"r²SCAN, whole hole": -0.09, "r²SCAN, half a hole": -0.19, "LAK, whole hole": -0.11}, {"member": "cell 7, site 101, O 115 (In3)", "note": "Its form lies over another that a wider search found at its site.", "r²SCAN, whole hole": -0.33, "r²SCAN, half a hole": -0.57, "LAK, whole hole": -0.31}, {"member": "cell 7, site 101, from a later search, O 160 (In3Zn)", "r²SCAN, whole hole": -0.04, "r²SCAN, half a hole": -0.11, "LAK, whole hole": -0.05}, {"r²SCAN, whole hole": -0.43, "r²SCAN, half a hole": -0.48, "LAK, whole hole": -0.45}, {"member": "cell 7, site 167, O 74 (In3Zn)"}, {"r²SCAN, whole hole": -0.32, "r²SCAN, half a hole": -0.46, "LAK, whole hole": -0.33}]}]}